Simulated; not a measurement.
{"formula": "Tm2Pd2Pb", "space_group": "P4/mbm", "property": "phonon-limited electrical resistivity", "method": {"name": "Harmonic phonons and their coupling to the electrons by linear response in r²SCAN, without spin–orbit coupling, and then the Boltzmann equation, whose result our own script scales to the converged plasma energy", "program": "our DFT code", "known_error": "In our tests it gave 0.35 to 1.6 times the measured resistivities of 37 compounds, and typically 0.85 times, but no crystal in those tests has 4f moments."}, "notes": ["The mesh of phonons stands for a supercell 13 Å wide. The electrons' smearing of 0.4 eV, with which the phonons were calculated, can hide a weak charge-density wave. For the sums over the Fermi surface, the phonons and their coupling were interpolated onto a much denser mesh.", "The resistivity that is given without an axis is the inverse of the conductivity's mean over directions, the mean free path is a mean too, and the plasma energy a root mean square.", "In our tests on 20 superconductors, λ in r²SCAN was typically 1.5 times the value inferred from experiment.", "The remaining notes are on the crystal's structure and ground state.", "Tm is calculated as trivalent, with its 4f electrons held in the core, so their moment and levels are left out. Its PAW file is pslibrary's, regenerated with an added f projector that was set by agreement with VASP.", "The ground state's values with spin–orbit coupling are our DFT code's without it, plus the changes that VASP finds in r²SCAN, since our DFT code can't add it with our PAW files that hold 4f electrons in the core."], "caution": "Some of these results are doubtful; see the notes after them.", "structure": {"cell": {"a": 7.768, "c": 3.555}, "sites": [["Tm", "4g", 0.1706, 0.6706, 0], ["Pd", "4h", 0.374, 0.874, 0.5], ["Pb", "2b", 0, 0, 0.5]], "relaxed_in": "r²SCAN", "starting_structure": "a measured one from the Crystallography Open Database"}, "values": {"resistivity_300K_microohm_cm": 25, "resistivity_by_axis_300K_microohm_cm": {"a": 32, "c": 17}, "resistivity_rise_300K_percent_per_K": 0.34, "resistivity_77K_microohm_cm": 5.4, "resistivity_of_8nm_wire_along_best_of_three_axes_300K_microohm_cm": 22, "current_weighted_mean_free_path_300K_nm": 6.6, "drude_lifetime_300K_fs": 9.2, "electronic_thermal_conductivity_by_wiedemann_franz_300K_W_per_m_K": 30, "plasma_energy_eV": 4.6, "plasma_energy_by_axis_eV": {"a": 3.9, "c": 5.8}, "root_mean_square_fermi_speed_1e6_m_per_s": 0.61, "states_of_both_spins_at_fermi_level_per_eV_per_atom": 0.47, "electron_phonon_coupling_lambda": 0.4, "transport_electron_phonon_coupling": 0.45, "phonon_energy_below_which_half_of_the_transport_coupling_lies_meV": 8.9, "phonon_energy_below_which_half_of_the_resistivity_at_77K_lies_meV": 8.2}, "ground_state": {"method": "r²SCAN", "program": "our DFT code", "energy_above_hull_meV_per_atom": 0, "magnetic_order_without_4f_moments": "none"}, "notes_on_the_results": {"notes": ["In μΩ cm, the resistivity is 1207 times the transport coupling, λ_tr, over the square of the plasma energy in eV, times 0.99 for how fully 300 K excites the phonons, and times 0.98 for the rest: the current favours the states that scatter least, and the bands change within kT of the Fermi level. The rise with temperature and the value at 77 K are by Ziman's formula, which at 77 K lay 10 to 80% above the full Boltzmann equation in our tests.", "The wire is a square one along c, the best of three directions at right angles, whose walls scatter every electron diffusely. Wires in other directions may differ: in our two tests on cubic metals, they gave up to 7% more in NiAl, and about twice as much in ReO₃.", "The mean free path isn't scaled to the converged plasma energy, and its convergence with the mesh for the Fermi surface wasn't checked. With an eighth of the points on the mesh for the Fermi surface, the resistivity comes out 1% lower, and changes by up to 2% along single directions, and the wire's differs by 2%. The full mesh's density of states is within 3% of the converged one. The phonons' own mesh wasn't refined. At q = (0.5, 0, 0) and q = (0.5, 0, 0.5) in the reciprocal axes of the cell that is given, where a distortion would double the primitive cell, the phonons are merely interpolated, so an instability there could be missed.", "Spin fluctuations are left out, and if they are strong here they would add to the resistivity. The 4f moments of Tm, which would scatter the carriers too, are left out. Spin–orbit coupling is left out, which may matter with Pb.", "The remaining notes are on the crystal's structure and ground state.", "Learned potentials relaxed some other structures of this formula and put them higher, and DFT didn't calculate them, so one may still be lower."]}, "run_times": {"this_property": ["Our DFT code, r²SCAN single point, 2 runs (10 atoms): 11 s (63 k-points) and 28 s (400 k-points) on 4 vCPUs (Intel Xeon).", "Our DFT code, r²SCAN relaxation (10 atoms, 192 k-points, 2 steps): 11 s on 16 vCPUs (Intel Xeon).", "Our DFT code, r²SCAN DFPT electron–phonon coupling with its ground state, Boltzmann resistivity and Eliashberg equations (10 atoms, 216 k-points, 8-point q-mesh, 4,096-point fine k- and q-mesh): 86 min on 60 vCPUs (Intel Xeon).", "Together these used 86 vCPU-hours."]}}